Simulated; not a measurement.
{"formula": "NiMn2Se5", "space_group": "Cmcm", "property": "orbital make-up of the electronic states", "method": {"name": "r²SCAN+rVV10, with Löwdin's projections of the states", "program": "our DFT code", "known_error": "In our tests on 61 crystals, our DFT code and VASP agreed within 0.05 eV on a centre and 1 point on a share nine times in ten, but another choice of orbitals often changes a share by 10 to 60% of itself, and typically moves a centre by 0.1 eV, or by 0.3 for an early metal's d and 0.7 for a metal's p."}, "notes": ["Our DFT code projects the states on free atoms' orbitals, made orthogonal by Löwdin's method, and our own script averages over energy, so counts and shares are approximate.", "A shell's centre is the mean energy of the middle 80% of its filled states, over all its element's atoms, and its marks are the means around their 10% and 90% points. Its count includes its share of the bonds, so a formally empty shell has one too.", "Energies are from the Fermi level, and states are counted down to −12 eV, or −17 for Se 4p. A shell may have gaps between its marks, so its centre is a mean and needn't be a level. Weight in a distant band can pull a mark far out, and the centre too.", "Densities of states are of both spins, and are converged to about 5%, except beside narrow peaks and in dips. Those at the Fermi level are averaged over about 0.1 eV, so beside a steep edge they take in its tail.", "The rest of the states lies in shells that aren't named, such as most elements' outer s, or in no orbital, as between the atoms. Most metals' empty p shells aren't projected on, so their neighbours' counts and shares take in part of that weight.", "These states are calculated without spin–orbit coupling, which would split Se 4p.", "The remaining notes are on the crystal's structure and ground state.", "Without a U, r²SCAN+rVV10 can turn an insulating sulfide or selenide with moments into a metal, as r²SCAN did GaV₄S₈ in our tests, though most such metals had no gap in HSE06 either.", "r²SCAN+rVV10 can give a metal moments that are too large, or that the real one lacks, and can choose the wrong order."], "caution": "The crystal's structure or ground state is in some doubt; see the notes after the results.", "structure": {"cell": {"a": 3.517, "b": 12.246, "c": 15.463}, "sites": [["Ni", "4c", 0, 0.195, 0.25], ["Mn", "8f", 0, 0.2822, 0.5996], ["Se", "4c", 0, 0.8174, 0.25], ["Se", "8f", 0, 0.083, 0.1341], ["Se", "8f", 0, 0.3486, 0.0526]], "relaxed_in": "r²SCAN+rVV10", "starting_structure": "a calculated one from the Open Quantum Materials Database"}, "values": {"filled_shells": {"Ni 3d": {"electrons_per_atom": 8.7, "centre_eV": -2.32, "lower_mark_eV": -4.2, "upper_mark_eV": -0.6}, "Mn 3d": {"electrons_per_atom": 5.4, "centre_eV": -3.39, "lower_mark_eV": -4.9, "upper_mark_eV": -1.7}, "Se 4p": {"electrons_per_atom": 4.5, "centre_eV": -3.3, "lower_mark_eV": -5.4, "upper_mark_eV": -0.9}}, "states_at_the_fermi_level_per_eV_per_atom": 0.31, "mean_states_per_eV_per_atom_in_ranges_from_the_fermi_level": {"−1.5 to 0 eV": 0.67, "−0.3 to 0 eV": 0.37, "0 to 0.3 eV": 0.23, "0 to 1.5 eV": 0.6}, "shares_at_the_fermi_level_percent": {"Se 4p": 60, "Ni 3d": 25, "Mn 3d": 12, "the rest": 4}, "states_at_the_fermi_level_per_eV_per_atom_of_its_element": {"Ni 3d": 0.6, "Mn 3d": 0.15, "Se 4p": 0.29}}, "ground_state": {"method": "r²SCAN+rVV10", "program": "our DFT code", "energy_above_hull_meV_per_atom": 85, "magnetic_order": "antiferromagnetic", "kind_of_order_is_decided_in_this_method": false}, "notes_on_the_results": {"notes": ["Within 1.5 eV of the Fermi level the density of states, per eV and atom and averaged over about 0.1 eV, is highest (1.16) at +1.20 eV. Within 1.5 eV of the Fermi level it is lowest (0.17) at +0.30 eV.", "The remaining notes are on the crystal's structure and ground state.", "The magnetic order is undecided, since the lowest states are too close to rank with confidence."]}, "run_times": {"this_property": ["Our DFT code, r²SCAN+rVV10 single point with density of states (32 atoms, 90 k-points, 570-point k-mesh for the density of states, spin-polarised): 9.3 min on 16 vCPUs (Intel Xeon)."]}}